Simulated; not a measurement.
{"material": "amorphous Sb₄₅Ge₁₈S₃₁Se₆", "nominal_atomic_percent": {"Ge": 18.0, "S": 31.0, "Sb": 45.0, "Se": 6.0}, "how_its_cells_were_made": "A learned potential (a NEP) cooled 6 melts of about 100 atoms (starting temperature 1200 K) at 0.7 K/ps, under 0.3 GPa, and another, PET-MAD, annealed them. VASP, in r²SCAN+rVV10 without spin, then relaxed each glass's atoms and volume at 0 K. The melts were cooled under a load, which was chosen to bring six trial glasses near their measured densities. So fast a quench leaves more disorder than a real glass has, and the composition may really crystallise or unmix.", "cell": "Number 1 of 6. One cell's values scatter about the glass's.", "atoms_in_the_cell": {"Ge": 18, "S": 30, "Sb": 44, "Se": 6}, "structure": {"method": "A learned potential's quench, last relaxed in r²SCAN+rVV10 by our DFT code.", "cubic_cell_side_angstrom": 14.205, "positions_angstrom": {"Ge": [[12.46, 3.24, 8.65], [11.88, 10.48, 7.48], [1.79, 2.39, 1.34], [13.31, 9.0, 8.83], [0.66, 2.08, 12.04], [5.67, 2.97, 9.47], [4.87, 7.89, 9.9], [6.87, 0.02, 11.61], [1.36, 0.37, 8.58], [2.93, 13.22, 5.43], [12.8, 0.44, 6.44], [5.86, 1.62, 6.1], [4.77, 3.71, 3.4], [9.27, 12.72, 13.38], [10.69, 6.24, 2.65], [9.98, 9.29, 0.86], [13.26, 12.28, 6.67], [1.92, 0.13, 12.77]], "S": [[11.61, 1.01, 8.25], [6.85, 4.4, 2.95], [6.45, 0.81, 9.53], [10.53, 4.19, 7.66], [0.48, 2.25, 3.13], [13.33, 9.88, 10.89], [10.74, 11.69, 9.0], [12.83, 1.23, 11.57], [9.16, 7.15, 1.3], [9.84, 6.11, 4.72], [3.34, 13.43, 7.73], [4.25, 5.14, 4.99], [10.46, 1.75, 14.01], [13.28, 4.79, 5.33], [12.53, 7.48, 2.4], [2.54, 0.38, 0.77], [3.53, 0.01, 11.33], [9.06, 13.63, 11.35], [11.48, 12.35, 13.46], [7.93, 2.43, 6.31], [11.58, 9.09, 13.53], [6.36, 13.65, 6.38], [11.13, 6.51, 10.85], [0.31, 12.34, 8.59], [9.85, 13.23, 5.39], [4.47, 2.66, 7.52], [4.82, 1.57, 4.1], [11.46, 4.18, 2.13], [0.67, 1.22, 6.49], [3.48, 3.91, 1.56]], "Sb": [[5.59, 5.46, 12.96], [8.77, 0.41, 1.0], [4.5, 11.23, 4.26], [0.61, 11.61, 4.65], [6.36, 1.42, 13.86], [10.96, 3.93, 5.27], [8.5, 0.21, 7.4], [11.43, 0.48, 4.1], [0.06, 8.83, 5.1], [9.38, 7.86, 8.03], [0.52, 5.69, 10.34], [12.53, 6.93, 14.07], [5.86, 11.77, 11.34], [12.81, 12.52, 2.68], [11.61, 4.06, 11.27], [10.74, 10.52, 3.18], [7.08, 10.49, 5.43], [3.54, 11.67, 9.62], [6.44, 8.13, 3.83], [6.74, 5.58, 5.17], [8.07, 10.31, 13.45], [8.39, 12.16, 3.41], [2.63, 8.7, 11.09], [5.04, 8.94, 0.73], [13.83, 4.63, 2.94], [2.7, 10.12, 1.82], [3.94, 8.52, 5.16], [7.45, 11.32, 8.99], [7.9, 3.84, 13.48], [5.25, 9.8, 8.08], [12.95, 12.31, 10.69], [3.54, 10.53, 13.13], [4.24, 3.17, 11.74], [7.63, 4.79, 9.12], [12.52, 0.37, 13.93], [1.52, 9.04, 7.63], [1.83, 6.18, 7.79], [2.18, 6.33, 12.62], [1.97, 7.71, 3.22], [1.88, 3.22, 9.99], [11.96, 6.71, 8.56], [9.53, 9.78, 10.18], [7.08, 6.89, 11.02], [8.98, 3.02, 10.93]], "Se": [[0.55, 12.43, 12.85], [0.63, 8.03, 13.87], [10.3, 9.35, 6.12], [4.33, 6.07, 8.4], [0.4, 3.52, 13.95], [6.59, 11.11, 1.23]]}}, "density": {"method": "The volume that VASP's r²SCAN+rVV10 gave after the learned potential's quench.", "known_error": "It was about 4% under the measured density in 32 chalcogenide glasses and films.", "g_per_cm3": 4.69}, "thermal_conductivity": {"method": "Calculated by the harmonic theory of Allen and Feldman, in r²SCAN+rVV10 without spin, by our plane-wave PAW DFT code. That relaxed the cell's atoms again at its volume, to 0.003 eV/Å, and found its force constants by perturbation theory, at 300 eV and Γ. They were interpolated to 4×4×4 wavevectors. The long-ranged forces of the Born charges are left out in this cell, and the levels there are smeared by 0.05 eV. A mode's diffusivity sums its couplings to the others by the heat flux, and we gave that sum's delta function a Gaussian's standard deviation of 0.46 meV, which is four spacings of the lower half of the modes. The modes have Bose–Einstein statistics, and the structure is frozen at every temperature. Anharmonicity, the long free paths of sound waves, any electrons' heat and a film's interfaces are left out.", "known_error": "It usually reads low, and it failed its check on changes. For about 35 chalcogenide glasses and films at room temperature, it gave a median of about 0.75 of the measured value, and 0.6 to 1.15 for eight in ten. Most bulk selenides read about 0.7, as did Ge₂Sb₂Te₅, the best-measured film, while one laboratory's films and two Te-rich glasses mostly read high. It followed the changes among bulk Ge–Ga–Se glasses, but among like tellurides it did worse than assuming none. Other temperatures are unchecked, and many such glasses soften or crystallise below 600 K.", "at_300_k_w_per_m_k": 0.153, "along_x_y_and_z_at_300_k_w_per_m_k": [0.163, 0.144, 0.151], "by_temperature_w_per_m_k": {"100 K": 0.137, "150 K": 0.146, "200 K": 0.15, "250 K": 0.151, "300 K": 0.153, "400 K": 0.154, "500 K": 0.154, "600 K": 0.155}, "notes_on_the_results": {"cautions": ["Its response to a field was very uneven, or off by over 10% by the program's estimate, so it was run again without the field."]}}, "run_times": ["r²SCAN+rVV10 relaxation, perturbation theory with a field and Allen–Feldman sums in our DFT code (98 atoms): 736 s on 16 vCPUs (AMD EPYC).", "r²SCAN+rVV10 relaxation, perturbation theory and Allen–Feldman sums in our DFT code (98 atoms): 699 s on 16 vCPUs (AMD EPYC)."]}